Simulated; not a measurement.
{"formula": "Sc2Nb3Ge4", "space_group": "Pnma", "property": "core-level shift in X-ray photoemission", "of": {"line": "Nb 3d", "reference": "niobium, in space group 229"}, "method": {"name": "r²SCAN without spin–orbit coupling, with a core electron lifted to the Fermi level on one atom in a supercell of 72 atoms, and the valence electrons relaxed (ΔSCF). Our own script subtracts the reference crystal's result", "program": "VASP 6.6.1", "known_error": "In our tests on 43 lines of metals it missed the measured shifts by 0.3 eV on average, and Pd's and Pt's in intermetallics were about 0.6 too high."}, "notes": ["The sites of Nb are numbered as the structure lists them, and a value without a site is the mean over its atoms.", "A positive shift is a higher binding energy than the reference's. The initial-state part is from the level's depth in the ground state, and the screening part is positive where the hole is screened less well than in the reference. Satellites, vibrations and surfaces are left out.", "The level's depth is from the crystal's own cell, and the screening part from two runs of the supercell with the same settings, with the hole and without. There the hole's atom is a species of its own, and the others may have softer PAW files.", "The reference was calculated at its measured structure."], "values": {"binding_energy_from_the_fermi_level_eV": 202.93, "binding_energy_shift_eV": 0.63, "initial_state_part_eV": 0.65, "screening_part_eV": -0.02, "binding_energy_from_the_fermi_level_by_site_eV": {"Nb1": 202.85, "Nb2": 202.97}, "binding_energy_shift_by_site_eV": {"Nb1": 0.55, "Nb2": 0.67}, "initial_state_part_by_site_eV": {"Nb1": 0.51, "Nb2": 0.72}, "screening_part_by_site_eV": {"Nb1": 0.04, "Nb2": -0.05}, "counted_from": "the Fermi level", "reference_counted_from": "the Fermi level"}, "structure": {"cell": {"a": 6.829, "b": 13.271, "c": 7.006}, "sites": [["Sc", "8d", 0.0066, 0.0947, 0.1772], ["Nb", "4c", 0.1667, 0.25, 0.5111], ["Nb", "8d", 0.157, 0.6261, 0.3282], ["Ge", "4c", 0.0431, 0.25, 0.8884], ["Ge", "4c", 0.3072, 0.25, 0.1469], ["Ge", "8d", 0.1821, 0.0396, 0.5342]], "relaxed_in": "r²SCAN", "starting_structure": "a calculated one from the Materials Project"}, "ground_state": {"method": "r²SCAN", "program": "our DFT code", "energy_above_hull_meV_per_atom": 0, "magnetic_order": "none"}, "run_times": {"this_property": ["VASP, r²SCAN ground state with its core levels, 2 runs: 19 s (1 atom, 23×23×23 k-mesh) and 54 min (36 atoms, 144 k-points) on 16 vCPUs (AMD EPYC).", "VASP, r²SCAN ΔSCF core-level binding energy from a ground state and a core-hole run, 3 runs: from 7.2 min (27 atoms, 4×4×4 k-mesh) to 48 min (72 atoms, 32 k-points) on 16 vCPUs (AMD EPYC), summing to 96 min.", "Together these used 40 vCPU-hours.", "Its runs, timed or not, include those on its reference."]}}